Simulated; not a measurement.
{"material": "amorphous Si₄₁Al₃₈Ca₂₁ oxide", "nominal_atomic_percent": {"Al": 14.62, "Ca": 8.08, "O": 61.54, "Si": 15.77}, "how_its_cells_were_made": "The learned potential PET-MAD-S 1.6 cooled 6 melts of about 98 atoms (starting temperature 3600 to 4300 K) at 80 to 95 K/ps, with its pressure corrected to DFT's, to 45% of their starting temperature, and then to 300 K in a few ps. VASP, in r²SCAN+rVV10 without spin, then relaxed each glass's atoms and volume at 0 K. Springs kept the hot anions from pairing. So fast a quench leaves more disorder than a real glass has, and the composition may really crystallise or unmix.", "cell": "Number 2 of 6. One cell's values scatter about the glass's.", "atoms_in_the_cell": {"Al": 14, "Ca": 8, "O": 59, "Si": 15}, "structure": {"method": "A learned potential's quench, last relaxed in r²SCAN+rVV10 by our DFT code.", "cubic_cell_side_angstrom": 10.701, "positions_angstrom": {"Al": [[3.4, 2.94, 2.09], [6.03, 5.35, 8.38], [4.98, 6.31, 5.64], [9.75, 1.76, 9.38], [7.03, 6.69, 2.95], [8.57, 0.24, 5.87], [0.61, 10.15, 1.67], [8.66, 6.09, 7.25], [9.27, 3.15, 6.64], [7.16, 10.63, 8.49], [2.84, 8.55, 3.72], [1.93, 1.13, 9.52], [3.13, 10.59, 1.55], [7.77, 5.35, 10.46]], "Ca": [[10.38, 6.95, 10.57], [1.23, 0.57, 6.56], [6.61, 3.47, 5.44], [7.18, 8.36, 5.52], [3.66, 7.44, 10.26], [4.17, 1.17, 4.67], [3.49, 4.12, 7.39], [6.46, 1.3, 0.25]], "O": [[4.69, 10.5, 6.54], [8.06, 7.1, 10.32], [10.3, 6.21, 2.43], [4.88, 7.97, 6.16], [7.87, 5.17, 2.76], [6.43, 10.43, 2.11], [8.13, 1.56, 2.06], [10.59, 2.57, 5.65], [8.17, 1.88, 6.33], [2.05, 9.55, 2.5], [6.19, 1.78, 3.88], [7.66, 4.93, 8.77], [9.23, 4.88, 0.54], [0.19, 8.17, 4.22], [2.72, 9.4, 5.31], [5.64, 0.84, 8.82], [2.8, 6.3, 8.17], [7.55, 10.05, 6.93], [0.41, 0.9, 8.68], [8.0, 10.56, 4.26], [1.17, 4.3, 7.08], [9.21, 7.37, 6.04], [3.05, 0.87, 8.17], [0.94, 4.85, 9.88], [2.41, 2.84, 9.58], [1.82, 0.19, 0.36], [1.41, 7.94, 9.61], [1.87, 3.42, 1.38], [4.37, 9.53, 0.85], [2.69, 6.83, 3.37], [6.26, 4.92, 0.54], [3.45, 5.05, 0.13], [4.52, 9.19, 3.43], [8.54, 4.65, 6.23], [5.6, 6.84, 9.33], [10.34, 8.67, 1.64], [10.12, 5.98, 8.28], [1.32, 4.61, 4.41], [2.42, 2.44, 5.63], [10.06, 2.15, 0.32], [8.19, 1.02, 9.38], [6.18, 6.5, 4.43], [6.81, 9.28, 9.53], [6.06, 7.68, 1.83], [3.47, 1.27, 2.53], [3.08, 8.86, 7.89], [5.05, 4.05, 9.1], [0.92, 7.96, 6.85], [10.12, 9.98, 5.98], [10.61, 0.79, 2.48], [7.41, 7.29, 7.72], [3.46, 5.52, 5.44], [5.61, 5.14, 6.75], [8.37, 7.81, 3.32], [9.88, 3.43, 2.65], [3.69, 4.23, 3.22], [4.89, 2.32, 6.69], [9.92, 3.29, 8.36], [4.69, 2.85, 0.81]], "Si": [[2.76, 5.32, 4.0], [6.99, 7.73, 9.24], [2.12, 4.01, 10.63], [9.94, 7.74, 2.95], [4.58, 1.07, 7.64], [10.45, 8.36, 5.81], [9.74, 2.0, 1.88], [1.93, 7.64, 8.1], [7.21, 0.75, 3.19], [1.21, 3.48, 5.57], [5.41, 9.12, 2.07], [3.83, 9.12, 6.49], [9.32, 4.88, 2.17], [0.24, 4.61, 8.4], [4.92, 4.24, 10.7]]}}, "density": {"method": "The volume that VASP's r²SCAN+rVV10 gave after the learned potential's quench.", "known_error": "It was 4% from the measured density (root mean square) in 45 oxide glasses and dense films.", "g_per_cm3": 2.8}, "thermal_conductivity": {"method": "Calculated by the harmonic theory of Allen and Feldman, in r²SCAN+rVV10 without spin, by our plane-wave PAW DFT code. That relaxed the cell's atoms again at its volume, to 0.003 eV/Å, and found its force constants by perturbation theory, at 500 eV and Γ. They were interpolated to 4×4×4 wavevectors, with the long-ranged forces of the Born charges. A mode's diffusivity sums its couplings to the others by the heat flux, and we gave that sum's delta function a Gaussian's standard deviation of 1.4 meV, which is four spacings of the lower half of the modes. The modes have Bose–Einstein statistics, and the structure is frozen at every temperature. Anharmonicity, the long free paths of sound waves, any electrons' heat and a film's interfaces are left out.", "known_error": "It usually reads low, and it failed its check on films. For about 55 bulk oxide glasses at room temperature, it gave a median 0.8 of the measured value, and 0.65 to 1.1 for eight in ten. About a quarter of those were measured as diffusivities, which we multiplied by our own heat capacities. For 19 oxide and nitride films the median was 0.8 too, but that range was 0.5 to 1.6, and it predicted the changes between one laboratory's films no better than assuming none. In–Zn and In–Ga–Zn oxides read 0.45 to 0.75, and no oxide of Hf or Zr could be checked. Other temperatures are nearly unchecked, and the cold values can be much lower still, as Si₃N₄'s was at 100 K.", "at_300_k_w_per_m_k": 0.945, "along_x_y_and_z_at_300_k_w_per_m_k": [0.984, 1.01, 0.835], "by_temperature_w_per_m_k": {"100 K": 0.459, "150 K": 0.65, "200 K": 0.781, "250 K": 0.875, "300 K": 0.945, "400 K": 1.04, "500 K": 1.1, "600 K": 1.13}}, "dielectric_response": {"method": "Perturbation theory in r²SCAN+rVV10 by our DFT code, on a shifted 2×2×2 mesh, with the ions' part from the harmonic modes at Γ. One soft mode can dominate that part in a cell.", "known_error": "These weren't themselves checked against measurements. In 356 oxide cells both constants were a median 2% above those of a method in VASP, whose static constant erred by about 25% against measured oxides. That one was 1.6 to 1.8 times too high for five of nine films with much La or Zr, and only 0.4 to 0.6 of the four highest measured constants, those of Nb₂O₅, SrTa₂O₆, LaLuO₃ and a bismuth borate.", "electronic_dielectric_constant": 2.6, "static_dielectric_constant": 7.21, "mean_born_charges_e": {"Al": 2.63, "Ca": 2.38, "O": -1.74, "Si": 3.11}}, "run_times": ["r²SCAN+rVV10 relaxation, perturbation theory with a field and Allen–Feldman sums in our DFT code (96 atoms): 360 s on 16 vCPUs (AMD EPYC)."]}